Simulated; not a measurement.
{"subject": "Diffusion of one Cl adatom on bare InAs(110)", "series": ["Adatoms on bare InAs(110), in which the adatom changes", "Cl adatoms on bare faces of compounds and semiconductors, in which the substrate changes"], "substrate": "The cell has In₃₀As₃₀ and one adatom, in 12.90 × 12.16 Å at 90°, and is 24.6 Å high. The slab was cut from the bulk crystal, with 5 atomic layers and a bare, relaxed back. The lowest 2 are held. Its lattice constants are r²SCAN+rVV10's. The clean slab was relaxed in each semilocal method, also from one random shake, which found nothing lower by over 0.02 eV.", "method": {"r²SCAN+rVV10": "Plane-wave PAW in the DFT code, with a cutoff of 450 eV (the middle of a smooth one), 2 × 2 k-points shifted off Γ, Gaussian smearing of 0.01 eV extrapolated to zero, and a dipole correction. Spin is collinear, with a free moment. Each site and saddle is converged to 0.03 eV/Å on DFT's own forces, and each saddle's DFT curvature along its path is negative or nearly zero, unless a doubt says otherwise. Forces had an SCF tolerance of 1e-6 eV an atom, which is looser than the default. Each energy had the default, and the program's search for lower electronic states.", "rev-vdW-DF2": "Converged in the same way in the same cell, with a cutoff of 420 eV. Its points began at r²SCAN+rVV10's, and it had no search of its own for other sites or paths.", "PBEsol": "Converged in the same way in the same cell, with a cutoff of 420 eV. Its points began at r²SCAN+rVV10's, and it had no search of its own for other sites or paths.", "HSE06+D3(BJ)": "Single points on r²SCAN+rVV10's structures, at 420 eV, with the search for lower electronic states. D3 has its published weights, under which its coefficients can jump along a path, so the barriers are HSE06's without it. Only each route's highest saddle was repeated.", "search": "The learned potential PET-MAD-S v1.6.0 and then PET-OMAD-S v1.0.0, corrected to this case's 44 r²SCAN+rVV10 points, proposed the structures. From 16 unlike places it found 1 site and traced 2 paths between sites. Exchange with the surface's atoms isn't covered. Every energy here is DFT's, but which sites a saddle joins, and the stability of each point in other directions, rest on that corrected potential. Routes that stop at a minimum beneath the surface weren't sought.", "left_out": "The energies have no zero-point or thermal part, and no spin–orbit coupling. The cell is neutral, and the surface has no defects but those named."}, "known_errors": ["Against 87 measured barriers on flat faces, mostly of metals, r²SCAN+rVV10's median error is 26% (0.08 eV), more often too high than too low, which misses our mark of 20%. Between cases that share an adatom or a substrate and differ by over 0.1 eV, it has the right order in 169 of 186 pairs, with a mean error of 47% of the mean difference. The measurements have errors too, and those of different laboratories sometimes differ severalfold. Only 9 of them aren't on metals (Ge(001), Si(001), TiO2(110), graphene), and there the median error is 31% (0.09 eV), or 26% in PBEsol.", "Against 26 measured adsorption energies of metal atoms, nearly all on metals, r²SCAN+rVV10's median error is 26% (0.53 eV; always guessing the measured median gives 15%), and it binds too strongly in 21. That misses our mark of 10%.", "A harder search from other starts, begun on another potential, was made for 19 random cases of this sort (4 slower ones, on the less symmetric faces above all, had not ended, and may do worse). It changed 1 of 18 barriers by over 0.03 eV (+0.12 eV), and 3 more had a value in only one of the searches. Rearranged structures are only met by chance, and it met one over 0.1 eV below the usual search's lowest in 4 of those cases. In one its lowest site was 0.1 eV (3%) lower.", "Thicker or wider slabs of this sort weren't tried with an adatom."], "meanings": "An adsorption energy is from the clean slab and the free atom, and is negative where the atom binds. A barrier for hopping is the highest saddle on the lowest route that was found from the adatom's lowest site to a copy of it, less that site's energy. A structure counts as rearranged, and not as a site, if an atom of the slab has left its place, or if the adatom lies over 2 Å below where it would touch the slab from above (by covalent radii).", "doubts": ["Some of these results are doubtful; see the notes after them."], "energies_eV": {"barrier for hopping, in the easiest direction": {"r²SCAN+rVV10": 0.331, "rev-vdW-DF2": 0.282, "PBEsol": 0.292, "HSE06": 0.394}, "barrier for hopping, in any other direction": {"r²SCAN+rVV10": 0.942, "rev-vdW-DF2": 0.933, "PBEsol": 0.791, "HSE06": 0.705}, "adsorption energy": {"r²SCAN+rVV10": -2.484, "rev-vdW-DF2": -2.572, "PBEsol": -2.585, "HSE06+D3(BJ)": -2.244}}, "agreement_between_methods": ["The barrier for hopping spans 0.112 eV among these 4 methods, or 34% of their mean size.", "The adsorption energy spans 0.341 eV among these 4 methods, or 14% of their mean size.", "They agree on the sign of each energy that more than one of them gives."], "rates_per_second": {"about": "At 25, 100, 250 and 400 °C, for crossing one copy of that saddle from the site that its barrier counts from, by transition-state theory with no tunnelling or recrossing. Every method takes r²SCAN+rVV10's prefactors, which treat the adatom alone, on a held slab, as a quantum harmonic oscillator. The prefactors haven't been checked against measurements, and an error of 0.1 eV in a barrier changes a rate 49-fold at 25 °C and 5.6-fold at 400 °C.", "hopping, in the easiest direction": {"prefactor": "1.6e12, 1.5e12, 1.5e12, 1.5e12 (from vibrations of 1.6, 2.0 and 8.1 THz at the site, and 3.0 and 5.6 THz across the saddle)", "r²SCAN+rVV10": "3.9e6, 5.2e7, 9.8e8, 5.0e9", "rev-vdW-DF2": "2.7e7, 2.4e8, 2.9e9, 1.2e10", "PBEsol": "1.8e7, 1.7e8, 2.3e9, 9.8e9", "HSE06": "3.4e5, 7.3e6, 2.4e8, 1.7e9", "fastest_over_slowest": "78, 33, 12, 6.9"}, "hopping, in any other direction": {"prefactor": "3.6e12, 3.5e12, 3.5e12, 3.4e12 (from vibrations of 1.6, 2.0 and 8.1 THz at the site, and 1.3 and 5.5 THz across the saddle)", "r²SCAN+rVV10": "4.2e-4, 6.6e-1, 2.9e3, 3.0e5", "rev-vdW-DF2": "6.0e-4, 8.8e-1, 3.6e3, 3.6e5", "PBEsol": "1.5e-1, 7.3e1, 8.3e4, 4.1e6", "HSE06": "4.3e0, 1.1e3, 5.6e5, 1.8e7", "fastest_over_slowest": "1.0e4, 1.6e3, 1.9e2, 59"}}, "routes_in_r²SCAN+rVV10": {"barrier for hopping, in the easiest direction": "The route runs along the [1-10] chains. On the corrected potential the route has 1 move, of 4.3 Å, and advances by (4.3, 0.0) Å.", "barrier for hopping, in any other direction": "The route runs across the [1-10] chains. On the corrected potential the route has 1 move, of 6.1 Å, and advances by (0.0, 6.1) Å."}, "sites_and_saddles_in_r²SCAN+rVV10": {"lowest site": {"nearest_neighbours_A": "1 In at 2.40", "height_over_the_clean_slab's_outermost_atom_A": 1.37, "most_displaced_atom_of_the_slab": "In, by 0.49 Å", "adatom's_Bader_charge_e": -0.65, "adatom's_Hirshfeld_moment_muB": 0.02, "cell's_moment_muB": 1.0, "highest_filled_and_lowest_empty_level_at_the_sampled_k_points_from_the_vacuum_eV": {"HSE06+D3(BJ)": [-5.98, -5.85]}, "atoms_around_the_adatom_A": "Cl 0.00 0.00 0.00; In -0.01 1.69 -1.71; As 2.16 -2.80 -1.38; As -2.17 -2.80 -1.38; As -0.01 0.07 -3.81; As 2.11 3.26 -1.38; As -2.13 3.26 -1.38"}, "saddle of the hop in the easiest direction": {"energy_over_the_lowest_site_eV": 0.331, "nearest_neighbours_A": "1 In at 2.71, 1 In at 2.77", "height_over_the_clean_slab's_outermost_atom_A": 0.91, "most_displaced_atom_of_the_slab": "As, by 0.42 Å", "adatom's_Bader_charge_e": -0.67, "adatom's_Hirshfeld_moment_muB": 0.03, "cell's_moment_muB": 1.0, "highest_filled_and_lowest_empty_level_at_the_sampled_k_points_from_the_vacuum_eV": {"HSE06+D3(BJ)": [-5.72, -5.58]}, "adatom's_rough_share_of_the_motion_along_the_path": 0.72, "atoms_around_the_adatom_A": "Cl 0.00 0.00 0.00; In 1.80 1.47 -1.38; In -1.87 1.49 -1.39; As -0.03 3.29 -1.01; As -0.03 -3.34 -0.95; In -0.03 -1.95 -3.21; As 2.08 -0.35 -3.28; As -2.14 -0.36 -3.27"}, "saddle of the hop in another direction": {"energy_over_the_lowest_site_eV": 0.942, "nearest_neighbours_A": "1 As at 2.51, 1 In at 3.19", "height_over_the_clean_slab's_outermost_atom_A": 2.07, "most_displaced_atom_of_the_slab": "As, by 0.23 Å", "adatom's_Bader_charge_e": -0.53, "adatom's_Hirshfeld_moment_muB": 0.28, "cell's_moment_muB": 1.0, "highest_filled_and_lowest_empty_level_at_the_sampled_k_points_from_the_vacuum_eV": {"r²SCAN+rVV10": [-5.34, -4.64], "HSE06+D3(BJ)": [-5.5, -4.44]}, "adatom's_rough_share_of_the_motion_along_the_path": 0.79, "atoms_around_the_adatom_A": "Cl 0.00 0.00 0.00; As 1.14 -0.05 -2.23; In -1.12 -1.22 -2.73; As -3.20 0.15 -2.04; In 3.42 -1.22 -2.83; In 1.17 1.47 -4.44"}}, "clean_surface": {"band_edges_on_a_Γ_centred_2x2_mesh_from_the_vacuum_eV": {"r²SCAN+rVV10": [-5.1, -4.14], "HSE06+D3(BJ)": [-5.23, -3.97]}, "the_same_at_the_k_points_of_the_adatom's_runs,_which_can_miss_the_edges": {"r²SCAN+rVV10": [-5.4, -3.71], "HSE06+D3(BJ)": [-5.54, -3.54]}}, "free_atom": {"moment_muB": {"r²SCAN+rVV10": 1.0, "rev-vdW-DF2": 1.0, "PBEsol": 1.0, "HSE06+D3(BJ)": 1.0}}, "notes_on_the_results": {"doubts": ["For the lowest site and saddle of the hop in the easiest direction, the program warned in HSE06+D3(BJ) that the gap may close between the k-points."]}, "run_times": ["r²SCAN+rVV10 relaxation of a clean slab (60 atoms): 108 s on 16 vCPUs (AMD EPYC).", "search for sites and paths on the learned potential PET-MAD-S v1.6.0 (61 atoms): 84 s on 8 vCPUs (AMD EPYC).", "r²SCAN+rVV10 single points that steer the search in the DFT code, 15 runs (61 atoms): 51 to 240 s each on 16 vCPUs (AMD EPYC, AMD EPYC 9755, Intel Xeon, Intel Xeon 6975P-C).", "search for sites and paths on the learned potential PET-OMAD-S v1.0.0, corrected to the DFT points so far, 5 runs (61 atoms): 124 to 417 s each on 8 vCPUs (AMD EPYC).", "r²SCAN+rVV10 points that settle a minimum, and its search for lower states, in the DFT code (61 atoms): 317 s on 16 vCPUs (AMD EPYC).", "r²SCAN+rVV10 points that settle a saddle, and its search for lower states, in the DFT code, 2 runs (61 atoms): 715 to 2,086 s each on 16 vCPUs (Intel Xeon).", "r²SCAN+rVV10 single point of a clean slab, with the search for lower states, in the DFT code (60 atoms): 151 s on 16 vCPUs (AMD EPYC).", "r²SCAN+rVV10 states of a free atom in the DFT code (1 atoms): 175 s on 8 vCPUs (AMD EPYC).", "r²SCAN+rVV10 single point of a clean slab, for its band edges, in the DFT code (60 atoms): 16 s on one H200.", "r²SCAN+rVV10 single points for the adatom's vibrations in the DFT code, 3 runs (61 atoms): 215 to 783 s each on 16 vCPUs (AMD EPYC, Intel Xeon).", "rev-vdW-DF2 relaxation of a clean slab, 2 runs (60 atoms): 60 to 90 s each on 16 vCPUs (AMD EPYC).", "rev-vdW-DF2 single point of a clean slab, with the search for lower states, in the DFT code (60 atoms): 99 s on 16 vCPUs (AMD EPYC).", "rev-vdW-DF2 states of a free atom in the DFT code (1 atoms): 169 s on 8 vCPUs (AMD EPYC 9755).", "rev-vdW-DF2 points that settle a minimum, and its search for lower states, in the DFT code (61 atoms): 278 s on 16 vCPUs (AMD EPYC).", "rev-vdW-DF2 points that settle a saddle, and its search for lower states, in the DFT code, 2 runs (61 atoms): 607 to 841 s each on 16 vCPUs (AMD EPYC, Intel Xeon).", "PBEsol relaxation of a clean slab, 2 runs (60 atoms): 11 to 75 s each on 16 vCPUs (AMD EPYC).", "PBEsol single point of a clean slab, with the search for lower states, in the DFT code (60 atoms): 97 s on 16 vCPUs (AMD EPYC).", "PBEsol states of a free atom in the DFT code (1 atoms): 29 s on 8 vCPUs (AMD EPYC).", "PBEsol points that settle a minimum, and its search for lower states, in the DFT code (61 atoms): 441 s on 16 vCPUs (Intel Xeon).", "PBEsol points that settle a saddle, and its search for lower states, in the DFT code, 2 runs (61 atoms): 462 to 547 s each on 16 vCPUs (AMD EPYC, Intel Xeon).", "HSE06+D3(BJ) single point of a clean slab, with the search for lower states, in the DFT code (60 atoms): 39 s on one H200.", "HSE06+D3(BJ) states of a free atom in the DFT code (1 atoms): 88 s on 8 vCPUs (AMD EPYC 9755).", "HSE06+D3(BJ) single point of a clean slab, for its band edges, in the DFT code (60 atoms): 11 s on one H200.", "HSE06+D3(BJ) single points, with the search for lower states, in the DFT code (61 atoms): 143 s on one H100."]}